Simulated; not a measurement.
{"formula": "Bi2MnPd3O8", "space_group": "P-1", "property": "plasma frequency and Fermi velocity", "method": {"name": "r²SCAN+U (U = 1.7 eV on Mn)", "program": "The DFT code and BoltzTraP2 26.3.1", "known_error": "In our tests on 28 metals, its plasma frequencies missed the measured ones by 13% in the median and were mostly too high, most of all in the magnets Fe and FeSn, at 1.7 and 2.6 times the measured."}, "notes": ["BoltzTraP2 interpolated the bands from 1668 irreducible k-points. The sums over the Fermi surface are at 300 K, without spin–orbit coupling. The plasma frequency is Drude's, unscreened. All electrons are taken to have one mean free path λ, which isn't calculated. Correlations that make electrons heavier are left out.", "These figures depend on the U, and this method can leave a real Mott insulator metallic.", "These are the figures of the magnetic order that is given, and can change much with that order.", "The remaining notes are on the crystal's structure and ground state.", "r²SCAN+U can choose the wrong magnetic order, or give one to a crystal that really has none."], "caution": "The crystal's structure or ground state is in some doubt; see the notes after the results.", "values": {"plasma_frequency_eV": 1.98, "rms_fermi_velocity_1e5_m_per_s": 2.67, "resistivity_times_mean_free_path_1e-16_ohm_m2": 39.8, "lowest_plasma_frequency_eV": 0.51, "highest_plasma_frequency_eV": 3.14, "resistivity_times_mean_free_path_along_best_axis_1e-16_ohm_m2": 18.8, "resistivity_times_mean_free_path_along_worst_axis_1e-16_ohm_m2": 306, "spin_polarisation_of_current_percent": 8}, "structure": {"cell": {"a": 5.608, "b": 6.016, "c": 6.442, "alpha": 114.08, "beta": 96.77, "gamma": 110.76}, "sites": [["Bi", "2i", 0.3554, 0.7413, 0.6474], ["Mn", "1a", 0, 0, 0], ["Pd", "1b", 0, 0, 0.5], ["Pd", "1c", 0, 0.5, 0], ["Pd", "1e", 0.5, 0.5, 0], ["O", "2i", 0.0226, 0.3732, 0.2484], ["O", "2i", 0.1316, 0.8971, 0.2201], ["O", "2i", 0.3397, 0.3593, 0.6462], ["O", "2i", 0.364, 0.1455, 0.9947]], "relaxed_in": "r²SCAN+U (U = 1.7 eV on Mn)", "starting_structure": "a guess, made by putting other elements into another crystal's structure, and relaxing or resizing it with learned potentials"}, "ground_state": {"method": "r²SCAN+U", "program": "dft", "energy_above_hull_meV_per_atom": 0, "magnetic_order": "ferromagnetic"}, "notes_on_the_results": {"notes": ["The plasma frequency is 3.14 eV at 2° from a, 1.28 at 22° from [111] and 0.51 at 10° from [01−1], with a root mean square of 1.98.", "The resistivity times λ is 18.8 × 10⁻¹⁶ Ω m² at 5° from a, 53.1 at 19° from [111] and 306 at 10° from [01−1], with a harmonic mean of 39.8.", "The mean plasma frequency is 1.45 eV for the majority spin and 1.34 eV for the minority spin, which add in squares. In these sums the two spins have 0.22 and 0.05 states per eV and atom, with root-mean-square velocities of 2.16 and 4.39 × 10⁵ m/s. With one relaxation time, the current's spin polarisation is 8%, in favour of the majority spin.", "The remaining notes are on the crystal's structure and ground state.", "The ground state's Fermi level lies about 0.4 eV below a gap of about 0.4 eV, with 1 hole between them for every 14 atoms.", "The crystal comes out as a metal with its U, which suits insulators: a U favours moments, and an order of charges or orbitals that would open a gap can be missed."]}, "run_times": {"this_property": ["r²SCAN+U single point with band energies, 7 runs (14 atoms, 720 k-points, spin-polarised): from 79 s (bands at 604 k-points) to 2.1 min (bands at 221 k-points) on 16 vCPUs (AMD EPYC), summing to 11 min.", "BoltzTraP2, band interpolation and Boltzmann transport, 3 runs (14 atoms, 5 bands): from 4 s (221 irreducible k-points) to 14 s (1,668 irreducible k-points) on 4 vCPUs (Intel Xeon), summing to 23 s.", "Together these used 3.0 vCPU-hours."]}}